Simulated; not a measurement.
{"formula": "CmTeI", "space_group": "Pmmn", "property": "refractive index and optical absorption", "method": {"name": "r²SCAN+rVV10 by independent particles, moved to HSE06's gap, without excitons, local fields, phonons or spin–orbit coupling", "program": "dft", "known_error": "We have no test on magnets, and in our tests on 54 other crystals with direct gaps over 1.2 eV, it missed the refractive index measured below the gap by 3% on average."}, "notes": ["The onsets share the error of HSE06's gap. We have no test on such magnets, and in our tests on four magnetic dioxides of actinides HSE06 missed the measured gap by 0.3 eV on average.", "The remaining notes are on the crystal's structure and ground state.", "Nearly all the compounds of Cm from which the hull is built are copies of like elements' compounds, so a missing competing phase is likelier than usual.", "The gap in r²SCAN+rVV10 is typically 20 to 30% too narrow, by our tests.", "With spin–orbit coupling a gap in r²SCAN+rVV10 is usually too narrow, so it needn't be nearer the real one than the gap without.", "r²SCAN+rVV10 can choose the wrong magnetic order, or give one to a crystal that really has none."], "caution": "Some of these results are doubtful; see the notes after them.", "values": {"refractive_index_at_long_wavelengths": 2.54, "electronic_permittivity": 6.47, "refractive_index_at_589_nm": 2.88, "refractive_index_at_589_nm_by_polarisation": {"along a": 2.85, "along b": 3.12, "along c": 2.64}, "birefringence_at_long_wavelengths": 0.249, "birefringence_at_589_nm": 0.474, "abbe_number": null, "onset_of_direct_absorption_at_1_per_μm_eV": 2.56, "onset_above_band_gap_eV": 0.28, "onset_of_direct_absorption_at_10_per_μm_eV": 2.67, "direct_absorption_at_589_nm_per_μm": 0, "efficiency_of_an_ideal_solar_cell_0.5_μm_thick_by_direct_absorption_percent": 10.3}, "structure": {"origin_choice": 2, "cell": {"a": 4.429, "b": 6.189, "c": 8.693}, "sites": [["Cm", "2a", 0.25, 0.25, 0.1403], ["Te", "2b", 0.25, 0.75, 0.1148], ["I", "2b", 0.25, 0.75, 0.6122]], "relaxed_in": "r²SCAN+rVV10", "starting_structure": "a guess, made by putting other elements into another crystal's structure, with its cell estimated from like compounds, by learned potentials and a fit to DFT's volumes"}, "ground_state": {"method": "r²SCAN+rVV10", "program": "dft", "energy_above_hull_meV_per_atom": 24, "magnetic_order": "antiferromagnetic"}, "notes_on_the_results": {"notes": ["Every transition is moved up by 0.32 eV, which makes the least direct gap 2.28 eV, as in HSE06. That is also its band gap.", "The transition across r²SCAN+rVV10's least direct gap is forbidden or nearly so: its Kane energy 2|p|²/m is under 0.01 eV. The first transition at that point whose mean Kane energy is 1 eV or more lies 0.83 eV higher.", "The polarisations' onsets lie close together: their spread, from where one reaches 1 per μm to where all do, is 0.02 eV.", "Up to 9 eV, the mean ε₂, smoothed by 0.1 eV, has peaks of 7.5 at 3.0 eV, 7.7 at 3.6 eV, 7.2 at 5.5 eV and 7.3 at 6.7 eV.", "The mean index rises by 0.5810 from 656 to 486 nm, for an Abbe number of 3.2, which doesn't count, since the crystal absorbs at or near those wavelengths.", "Sunlight (AM1.5G) offers 9.3 mA/cm² above the band gap of 2.28 eV, of which a film 500 nm thick on a mirror, with no reflection at its front, absorbs 5.7. With only the radiative loss of a perfect absorber with that gap, a film's efficiency would be 10.3%.", "In a magnet one shift for all transitions is crude, and those within an ion's own shell, which colour many such crystals, are missing. Local fields would lower the index and the absorption most for light polarised perpendicular to its layers. In our tests on four layered semiconductors, that index less the one within the layers was 0.2 to 0.6 too high, so a large birefringence may be half the real one, and a small one many times too small or of the wrong sign. If p, d or f levels of Cm, Te and I form a band edge, spin–orbit coupling mixes them, which can brighten a weak or forbidden transition, though not one that parity forbids. r²SCAN+rVV10 misplaces the f levels of Cm, so the transitions from or to them are unreliable.", "The order of its spins splits polarisations that the given structure makes alike, so the spread of the onsets is unsure, and the birefringence may owe something to that order.", "Spin–orbit coupling, which is left out, narrows the band gap by an estimated 0.28 eV, and may move the onsets by as much. The absorption at 589 nm could then be much stronger.", "The remaining notes are on the crystal's structure and ground state.", "The crystal's relaxation moved far from the starting structure."]}, "run_times": {"this_property": ["HSE06 single point with band energies (12 atoms, 20 k-points, bands at 7 k-points, spin-polarised): 8.1 min on 16 vCPUs (Intel Xeon).", "PBEsol+U single point (12 atoms, 6 k-points, spin-polarised): 7 s on 4 vCPUs (AMD EPYC).", "HSE06 single point (12 atoms, 20 k-points, spin-polarised): 5.2 min on 16 vCPUs (Intel Xeon).", "r²SCAN+rVV10 single point with independent-particle optics, 2 runs (12 atoms, 105 k-points, spin-polarised): 82 s (1 k-point for the optics, 75 empty bands) and 18 min (128 empty bands, k·p interpolation between the k-points) on 16 vCPUs (Intel Xeon).", "Together these used 8.8 vCPU-hours."]}}